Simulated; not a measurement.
{"formula": "LuRu2", "space_group": "P6_3/mmc", "property": "orbital make-up of the electronic states", "method": {"name": "r²SCAN, with Löwdin's projections of the states", "program": "our DFT code", "known_error": "In our tests on 61 crystals, our DFT code and VASP agreed within 0.05 eV on a centre and 1 point on a share nine times in ten, but another choice of orbitals often changes a share by 10 to 60% of itself, and typically moves a centre by 0.1 eV, or by 0.3 for an early metal's d and 0.7 for a metal's p."}, "notes": ["Our DFT code projects the states on free atoms' orbitals, made orthogonal by Löwdin's method, and our own script averages over energy, so counts and shares are approximate.", "A shell's centre is the mean energy of the middle 80% of its filled states, over all its element's atoms, and its marks are the means around their 10% and 90% points. Its count includes its share of the bonds, so a formally empty shell has one too.", "Energies are from the Fermi level, and states are counted down to −12 eV, or −17 for Lu 5d. A shell may have gaps between its marks, so its centre is a mean and needn't be a level. Weight in a distant band can pull a mark far out, and the centre too.", "Densities of states are of both spins, and are converged to about 5%, except beside narrow peaks and in dips. Those at the Fermi level are averaged over about 0.1 eV, so beside a steep edge they take in its tail.", "The rest of the states lies in shells that aren't named, such as most elements' outer s, or in no orbital, as between the atoms. Most metals' empty p shells aren't projected on, so their neighbours' counts and shares take in part of that weight.", "The d shell of Lu is wide enough to take in part of the neighbours' states, so its weight in the filled states and at the Fermi level can be too high.", "r²SCAN puts Lu's filled 4f levels too high, so their centre is too shallow.", "These states are calculated without spin–orbit coupling, which would split Lu 4f."], "caution": "The crystal's structure or ground state is in some doubt; see the notes after the results.", "structure": {"cell": {"a": 5.177, "c": 8.783}, "sites": [["Lu", "4f", "1/3", "2/3", 0.067], ["Ru", "2a", 0, 0, 0], ["Ru", "6h", 0.8284, 0.6568, 0.25]], "relaxed_in": "r²SCAN", "starting_structure": "a calculated one from the Materials Project"}, "values": {"filled_shells": {"Lu 5d": {"electrons_per_atom": 2.1, "centre_eV": -2.47, "lower_mark_eV": -4.5, "upper_mark_eV": -0.6}, "Lu 4f": {"electrons_per_atom": 14.0, "centre_eV": -4.37, "lower_mark_eV": -4.5, "upper_mark_eV": -4.2}, "Ru 4d": {"electrons_per_atom": 7.2, "centre_eV": -2.66, "lower_mark_eV": -4.7, "upper_mark_eV": -0.6}}, "states_at_the_fermi_level_per_eV_per_atom": 1.0, "mean_states_per_eV_per_atom_in_ranges_from_the_fermi_level": {"−1.5 to 0 eV": 1.01, "−0.3 to 0 eV": 1.0, "0 to 0.3 eV": 0.98, "0 to 1.5 eV": 0.84}, "shares_at_the_fermi_level_percent": {"Ru 4d": 82, "Lu 5d": 11, "the rest": 6}, "states_at_the_fermi_level_per_eV_per_atom_of_its_element": {"Lu 5d": 0.34, "Lu 4f": 0.007, "Ru 4d": 1.23}}, "ground_state": {"method": "r²SCAN", "program": "our DFT code", "energy_above_hull_meV_per_atom": 0, "magnetic_order": "ferromagnetic", "kind_of_order_is_decided_in_this_method": false}, "notes_on_the_results": {"notes": ["Within 1.5 eV of the Fermi level the density of states, per eV and atom and averaged over about 0.1 eV, is highest (1.25) at −0.60 eV. Within 1.5 eV of the Fermi level it is lowest (0.35) at +0.85 eV.", "The remaining notes are on the crystal's structure and ground state.", "Learned potentials relaxed some other structures of this formula and put them higher, and DFT didn't calculate them, so one may still be lower.", "The magnetic order is undecided, since the lowest states are too close to rank with confidence. DFT often gives a metal weak moments that the real one lacks, so this one's may not be real."]}, "run_times": {"this_property": ["Our DFT code, r²SCAN single point with density of states, 3 runs (12 atoms, 1,800-point k-mesh for the density of states, spin-polarised): from 75 s (256 k-points) to 2.0 min (864 k-points) on 16 vCPUs (AMD EPYC), summing to 4.7 min."]}}